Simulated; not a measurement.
{"formula": "TlMgPuBr6", "space_group": "P-31c", "property": "magnetic ground state among collinear orders", "method": {"name": "r²SCAN+U (U = 1 eV on Pu)", "program": "dft", "known_error": "Our tests don't give its error for the magnetic order of a compound of Np or Pu, and it can choose the wrong order, or give one to a crystal that really has none."}, "notes": ["The moments are spins alone, and a site's is that within a sphere whose radius is about 0.4 of its atom's shortest bond.", "The values with spin–orbit coupling rest on a further run, with no atom moved and the spins started along c. All the others leave it out. A small change in an actinide's spin doesn't show that the coupling matters little.", "The moments on plutonium are the spins alone, without the orbital moment, which opposes the spin and is usually as large or larger. The real moments on plutonium, and their order, may be quite different, or they may vanish. With five 5f electrons plutonium's real moment is about 1 μB at most, and with six it is zero, so a larger spin here doesn't mean a larger real moment.", "With spin–orbit coupling a gap in r²SCAN+U is usually too narrow, so it needn't be nearer the real one than the gap without."], "caution": "Some of these results are doubtful; see the notes after them.", "structure": {"cell": {"a": 7.255, "c": 14.23}, "sites": [["Tl", "2b", 0, 0, 0], ["Mg", "2c", "1/3", "2/3", 0.25], ["Pu", "2d", "2/3", "1/3", 0.25], ["Br", "12i", 0.0207, 0.3784, 0.1392]], "relaxed_in": "r²SCAN+U (U = 1 eV on Pu)", "starting_structure": "a calculated one from the Alexandria database"}, "values": {"magnetic_order": "ferromagnetic", "kind_of_order_is_decided_in_this_method": false, "net_moment_μB_per_formula_unit": 5.0, "magnetisation_T": 0.18, "site_moments_μB": {"Pu": 4.81}, "with_spin_orbit": {"sizes_of_spin_moments_μB": {"Pu": 4.65}, "net_spin_moment_μB_per_formula_unit": 4.86}, "without_it_on_the_same_k_points": {"sizes_of_spin_moments_μB": {"Pu": 4.81}, "net_spin_moment_μB_per_formula_unit": 5.0}, "list_of_orders": [{"order": "parallel spins", "energy_meV_per_magnetic_atom": 0}, {"order": "spins opposed in none of the Pu–Pu pairs at 7.26 Å and half at 8.25 Å", "energy_meV_per_magnetic_atom": 0.0}, {"order": "spins opposed in none of the Pu–Pu pairs at 7.26 Å and all at 8.25 Å", "energy_meV_per_magnetic_atom": 0.0}, {"order": "spins opposed in 2/3 of the Pu–Pu pairs at 7.26 Å and all at 8.25 Å", "energy_meV_per_magnetic_atom": 0.1}]}, "ground_state": {"method": "r²SCAN+U", "program": "dft", "energy_above_hull_meV_per_atom": 31}, "notes_on_the_results": {"notes": ["By their coarse meshes of k-points, the list's energies can be several meV off.", "The magnetic order is undecided, since the lowest states are too close to rank with confidence. One of them has opposed spins and no net moment, and the values are for another. The spins lie 7.3 Å or more apart and hardly couple, so they would be paramagnetic at all but the lowest temperatures.", "This is the lowest state found from nine collinear starts. The list's distances and energies, per Pu, are from rougher runs with fewer k-points, on the structure relaxed from parallel spins. The list leaves out further states, from +0.1 up.", "An order of the f orbitals shifts atoms by up to 0.02 Å, which is averaged out in the structure that is given.", "The electrons with a U may settle in several states, and this is the lowest that a search found in this cell. The orbitals with a U have less symmetry than the starting structure, and the atoms were free to follow. A run that starts from free atoms' orbitals, with high parallel spins, ends instead in a metal. That lies 54 meV per atom above the lowest state that a search of the orbitals finds, with both on a starting guess that a learned potential had relaxed and DFT hadn't."]}}